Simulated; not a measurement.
{"material": "Au(111) on BAs(110) (zinc blende structure)", "family": "metal films on covalent crystals", "design": {"metal": "Au(111)", "substrate": "BAs(110)"}, "interface": "Au(111) on BAs(110) (zinc blende structure)", "metal_structure": "fcc", "model": "A clean film on a clean face, at 0 K. It is strained to a common cell with at least six of its atoms to a layer, and never to a smaller one or a multiple of that, even where the two lattices match, so it usually meets the face at many different sites. The work of adhesion is the work to part them, or twice the metal's surface energy if that is less. The contact angle follows from it by the Young–Dupré equation.", "method": "r²SCAN+rVV10 with PAW at 450 eV, in the DFT code. The learned potential PET-MAD searched for the face's reconstruction and the film's placing, and DFT relaxed the lowest that it found, with the ceramic's lower half held and the film's outer layers rigid. There is no dipole correction. Each material's crystal and surface energy, and an insulator's band edges, were calculated once beforehand, and aren't among this design's timed runs.", "check_against_measurements": {"summary": "This method failed its check. The work of adhesion was compared with published wetting, mostly read at second hand. Nearly all is of liquid drops, whose works were divided by 0.78, the median ratio of the liquids' measured tensions to the calculated surface energies. On 27 pairs, changes were 0.65 J/m² off, where 0.45 was allowed and predicting none gives 0.61, and the values were 0.7 J/m² too high on average, perhaps because the measured faces were oxidised. Changes of metal on one crystal were 0.44 off, against 0.70, and changes of crystal 0.92, against 0.36. The angle was not scored, and the height and the barrier are unchecked. Only six of the listed crystals were compared, and no film of Sb, Bi or a compound.", "properties": {}}, "known_limit": "The work to part is the strained film's, while the metal's surface energy is the unstrained one. The contact angle, the cap on the work of adhesion and any interface energy therefore mix the two, and may be biased where the strain changes the film's area by over 5%, as it does in this cell. The size of that bias wasn't calculated.", "work_of_adhesion_J_per_m2": 1.45, "work_to_part_J_per_m2": 1.45, "work_to_part_before_sides_relax_J_per_m2": 2.52, "work_to_part_by_PET_MAD_J_per_m2": 0.85, "given_back_as_sides_relax_J_per_m2": {"film": 0.23, "ceramic": 0.84}, "contact_angle_degrees": 80, "metal_surface_energy_J_per_m2": 1.22, "ceramic_surface_energy_mean_of_both_faces_J_per_m2": 1.72, "first_layer_above_highest_ceramic_atom_angstrom": 2.19, "first_layer_to_nearest_ceramic_atom": {"Au–As": {"least_angstrom": 2.48, "mean_angstrom": 2.85, "film_atoms": 14, "film_atoms_near_the_least": 6, "near_means_within_angstrom": 0.35}, "Au–B": {"least_angstrom": 2.19, "mean_angstrom": 2.75, "film_atoms": 14, "film_atoms_near_the_least": 6, "near_means_within_angstrom": 0.35}}, "in_the_top_angstrom_of_a_cell_of_the_bare_face": "1 As and 1 B", "area_angstrom2": 96.7, "film_principal_strains": [-0.0019, -0.0492], "angle_as_laid_between_film_shortest_in_plane_bond_and_face_shortest_repeat_degrees": 0.0, "k_mesh": [5, 2, 1], "electron_barrier_with_HSE06_edges_eV": 1.43, "ceramic_HSE06_gap_on_its_mesh_eV": 1.84, "barrier_range_over_the_middle_atoms_eV": 0.18, "barrier_definition": "The bulk's HSE06 conduction edge, lined up on the electrostatic potential at the slab's middle atoms, less the slab's r²SCAN+rVV10 Fermi level. The range is the span of those atoms' line-ups. That span is between single sites of a thin, relaxed slab, and isn't the mean's error. In 173 test designs the innermost atoms alone moved the mean by at most about 0.25 eV.", "bulk_HSE06_and_r2SCAN_edges_seconds_on_16_CPUs": 22, "structure_relaxed_by_PET_MAD": {"cell_angstrom": [[0.0, 4.775, 0.0], [-20.257, 0.0, 0.0], [0.0, 0.0, 27.722]], "elements": ["As", "As", "As", "As", "As", "As", "B", "B", "B", "B", "B", "B", "As", "As", "As", "As", "As", "As", "B", "B", "B", "B", "B", "B", "As", "As", "As", "As", "As", "As", "B", "B", "B", "B", "B", "B", "As", "As", "As", "As", "As", "As", "B", "B", "B", "B", "B", "B", "As", "As", "As", "As", "As", "As", "B", "B", "B", "B", "B", "B", "Au", "Au", "Au", "Au", "Au", "Au", "Au", "Au", "Au", "Au", "Au", "Au", "Au", "Au", "Au", "Au", "Au", "Au", "Au", "Au", "Au", "Au", "Au", "Au", "Au", "Au", "Au", "Au", "Au", "Au", "Au", "Au", "Au", "Au", "Au", "Au", "Au", "Au", "Au", "Au", "Au", "Au", "Au", "Au", "Au", "Au", "Au", "Au", "Au", "Au", "Au", "Au", "Au", "Au", "Au", "Au"], "positions_angstrom": [[-13.502, 4.579, 5.5], [-10.126, 4.579, 5.5], [-6.75, 4.579, 5.5], [-3.374, 4.579, 5.5], [-20.254, 4.579, 5.5], [-16.878, 4.579, 5.5], [-15.19, 3.619, 6.238], [-11.814, 3.619, 6.238], [-8.438, 3.619, 6.238], [-5.061, 3.619, 6.238], [-1.685, 3.619, 6.238], [-18.566, 3.619, 6.238], [-16.879, 1.242, 7.475], [-13.503, 1.242, 7.475], [-10.127, 1.242, 7.475], [-6.751, 1.242, 7.475], [-3.375, 1.242, 7.475], [-20.255, 1.242, 7.475], [-15.191, 2.405, 7.365], [-11.815, 2.405, 7.365], [-8.439, 2.405, 7.365], [-5.063, 2.405, 7.365], [-1.687, 2.405, 7.365], [-18.567, 2.405, 7.365], [-15.192, 3.581, 9.118], [-11.816, 3.581, 9.118], [-8.44, 3.581, 9.118], [-5.064, 3.581, 9.118], [-1.688, 3.581, 9.118], [-18.569, 3.581, 9.118], [-16.881, 0.0, 9.118], [-13.504, 0.0, 9.118], [-10.128, 0.0, 9.118], [-6.752, 0.0, 9.118], [-3.376, 0.0, 9.118], [0.0, 0.0, 9.118], [-16.868, 1.202, 10.845], [-13.477, 1.206, 10.82], [-10.117, 1.212, 10.82], [-6.767, 1.211, 10.82], [-3.403, 1.198, 10.823], [-20.261, 1.19, 10.851], [-15.17, 2.344, 10.778], [-11.798, 2.362, 10.781], [-8.442, 2.368, 10.783], [-5.083, 2.359, 10.782], [-1.707, 2.333, 10.777], [-18.566, 2.376, 10.841], [-15.107, 3.568, 12.427], [-11.762, 3.595, 12.43], [-8.45, 3.598, 12.438], [-5.134, 3.592, 12.43], [-1.777, 3.539, 12.436], [-18.557, 3.594, 12.538], [-16.812, 4.718, 12.461], [-13.438, 4.743, 12.431], [-10.107, 4.756, 12.436], [-6.791, 4.755, 12.436], [-3.448, 4.732, 12.436], [-20.321, 4.696, 12.472], [-10.043, 5.316, 14.584], [-8.473, 2.856, 14.84], [-13.127, 5.352, 14.551], [-11.552, 2.878, 14.838], [-16.02, 5.451, 14.433], [-14.512, 2.947, 14.865], [-18.652, 5.426, 15.116], [-17.296, 3.018, 14.963], [-21.234, 5.5, 14.337], [-20.023, 3.046, 15.064], [-24.087, 5.363, 14.543], [-22.75, 2.966, 14.898], [-27.151, 5.318, 14.582], [-25.662, 2.884, 14.839], [-9.962, 2.064, 17.217], [-8.518, 4.462, 17.285], [-12.848, 2.067, 17.238], [-11.396, 4.465, 17.287], [-15.72, 2.076, 17.298], [-14.272, 4.477, 17.302], [-18.635, 2.118, 17.507], [-17.143, 4.49, 17.42], [-21.578, 2.077, 17.348], [-20.141, 4.503, 17.456], [-24.448, 2.065, 17.256], [-23.023, 4.478, 17.317], [-27.327, 2.063, 17.223], [-25.898, 4.464, 17.287], [-9.975, 3.669, 19.855], [-8.528, 1.281, 19.855], [-12.869, 3.669, 19.855], [-11.422, 1.281, 19.855], [-15.763, 3.669, 19.855], [-14.316, 1.281, 19.855], [-18.657, 3.669, 19.855], [-17.21, 1.281, 19.855], [-21.55, 3.669, 19.855], [-20.104, 1.281, 19.855], [-24.444, 3.669, 19.855], [-22.998, 1.281, 19.855], [-27.338, 3.669, 19.855], [-25.891, 1.281, 19.855], [-9.975, 5.26, 22.222], [-8.528, 2.873, 22.222], [-12.869, 5.26, 22.222], [-11.422, 2.873, 22.222], [-15.763, 5.26, 22.222], [-14.316, 2.873, 22.222], [-18.657, 5.26, 22.222], [-17.21, 2.873, 22.222], [-21.551, 5.26, 22.222], [-20.104, 2.873, 22.222], [-24.444, 5.26, 22.222], [-22.998, 2.873, 22.222], [-27.338, 5.26, 22.222], [-25.891, 2.873, 22.222]]}, "structure_relaxed_by_DFT": {"cell_angstrom": [[0.0, 4.775, 0.0], [-20.257, 0.0, 0.0], [0.0, 0.0, 27.722]], "elements": ["As", "As", "As", "As", "As", "As", "B", "B", "B", "B", "B", "B", "As", "As", "As", "As", "As", "As", "B", "B", "B", "B", "B", "B", "As", "As", "As", "As", "As", "As", "B", "B", "B", "B", "B", "B", "As", "As", "As", "As", "As", "As", "B", "B", "B", "B", "B", "B", "As", "As", "As", "As", "As", "As", "B", "B", "B", "B", "B", "B", "Au", "Au", "Au", "Au", "Au", "Au", "Au", "Au", "Au", "Au", "Au", "Au", "Au", "Au", "Au", "Au", "Au", "Au", "Au", "Au", "Au", "Au", "Au", "Au", "Au", "Au", "Au", "Au", "Au", "Au", "Au", "Au", "Au", "Au", "Au", "Au", "Au", "Au", "Au", "Au", "Au", "Au", "Au", "Au", "Au", "Au", "Au", "Au", "Au", "Au", "Au", "Au", "Au", "Au", "Au", "Au"], "positions_angstrom": [[-13.502, 4.579, 5.5], [-10.126, 4.579, 5.5], [-6.75, 4.579, 5.5], [-3.374, 4.579, 5.5], [-20.254, 4.579, 5.5], [-16.878, 4.579, 5.5], [-15.19, 3.619, 6.238], [-11.814, 3.619, 6.238], [-8.438, 3.619, 6.238], [-5.061, 3.619, 6.238], [-1.685, 3.619, 6.238], [-18.566, 3.619, 6.238], [-16.879, 1.242, 7.475], [-13.503, 1.242, 7.475], [-10.127, 1.242, 7.475], [-6.751, 1.242, 7.475], [-3.375, 1.242, 7.475], [-20.255, 1.242, 7.475], [-15.191, 2.405, 7.365], [-11.815, 2.405, 7.365], [-8.439, 2.405, 7.365], [-5.063, 2.405, 7.365], [-1.687, 2.405, 7.365], [-18.567, 2.405, 7.365], [-15.192, 3.581, 9.118], [-11.816, 3.581, 9.118], [-8.44, 3.581, 9.118], [-5.064, 3.581, 9.118], [-1.688, 3.581, 9.118], [-18.569, 3.581, 9.118], [-16.881, 0.0, 9.118], [-13.504, 0.0, 9.118], [-10.128, 0.0, 9.118], [-6.752, 0.0, 9.118], [-3.376, 0.0, 9.118], [0.0, 0.0, 9.118], [-16.873, 1.197, 10.827], [-13.481, 1.194, 10.813], [-10.12, 1.2, 10.819], [-6.765, 1.198, 10.818], [-3.398, 1.187, 10.815], [-20.259, 1.188, 10.828], [-15.173, 2.334, 10.771], [-11.801, 2.353, 10.78], [-8.442, 2.359, 10.784], [-5.08, 2.349, 10.779], [-1.705, 2.325, 10.766], [-18.567, 2.37, 10.828], [-15.124, 3.575, 12.397], [-11.773, 3.597, 12.41], [-8.448, 3.602, 12.417], [-5.12, 3.591, 12.408], [-1.757, 3.551, 12.405], [-18.561, 3.612, 12.502], [-16.819, 4.723, 12.456], [-13.449, 4.74, 12.447], [-10.111, 4.753, 12.459], [-6.782, 4.752, 12.458], [-3.436, 4.727, 12.448], [-20.316, 4.708, 12.459], [-10.043, 5.377, 14.562], [-8.474, 2.924, 14.803], [-13.124, 5.441, 14.511], [-11.549, 2.956, 14.806], [-16.007, 5.56, 14.343], [-14.508, 3.058, 14.834], [-18.655, 5.533, 15.011], [-17.294, 3.13, 14.905], [-21.253, 5.614, 14.242], [-20.025, 3.157, 15.002], [-24.099, 5.463, 14.49], [-22.757, 3.082, 14.864], [-27.152, 5.386, 14.555], [-25.671, 2.973, 14.81], [-9.961, 2.094, 17.151], [-8.522, 4.494, 17.204], [-12.839, 2.093, 17.18], [-11.391, 4.495, 17.211], [-15.713, 2.106, 17.229], [-14.261, 4.505, 17.238], [-18.638, 2.153, 17.406], [-17.141, 4.526, 17.323], [-21.589, 2.11, 17.266], [-20.147, 4.54, 17.364], [-24.461, 2.089, 17.196], [-23.04, 4.507, 17.252], [-27.334, 2.091, 17.159], [-25.91, 4.492, 17.214], [-9.976, 3.658, 19.726], [-8.529, 1.27, 19.726], [-12.87, 3.658, 19.726], [-11.423, 1.27, 19.726], [-15.764, 3.658, 19.726], [-14.317, 1.27, 19.726], [-18.658, 3.658, 19.726], [-17.211, 1.27, 19.726], [-21.551, 3.658, 19.726], [-20.104, 1.27, 19.726], [-24.445, 3.658, 19.726], [-22.998, 1.27, 19.726], [-27.339, 3.658, 19.726], [-25.892, 1.27, 19.726], [-9.976, 5.249, 22.093], [-8.529, 2.862, 22.093], [-12.87, 5.249, 22.093], [-11.423, 2.862, 22.093], [-15.764, 5.249, 22.093], [-14.317, 2.862, 22.093], [-18.658, 5.249, 22.093], [-17.211, 2.862, 22.093], [-21.552, 5.249, 22.093], [-20.104, 2.862, 22.093], [-24.445, 5.249, 22.093], [-22.998, 2.862, 22.093], [-27.339, 5.249, 22.093], [-25.892, 2.862, 22.093]]}, "run_times": ["search of a film's placings with PET-MAD (116 atoms): 64 s on 16 vCPUs (AMD EPYC).", "r²SCAN+rVV10 relaxation of a slab, 5 runs (56 to 116 atoms): 36 to 410 s each on 16 vCPUs (AMD EPYC).", "r²SCAN+rVV10 levels of a slab (116 atoms): 102 s on 16 vCPUs (AMD EPYC)."]}